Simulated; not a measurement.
{"formula": "Cs3Ca2PuO6", "space_group": "C2/m", "property": "magnetic ordering temperature, exchange couplings and magnons", "method": {"name": "r²SCAN+U (U = 1 eV on Pu) fit to collinear orders' energies, with a classical Monte Carlo", "program": "The DFT code and UppASD 6.0.2", "known_error": "Our tests had too few crystals with such spins to give its error."}, "notes": ["These values belong to the calculated collinear order, which may well not be the real one, and another order would have others.", "The couplings are from the energies of collinear orders, with the relaxed crystal held. 10 runs were made, in cells of up to 24 atoms. The k-meshes have 24 to 32 points.", "The Curie–Weiss temperature is much rougher than an ordering temperature, and can have the wrong sign where couplings compete.", "With the same couplings, quantum spins S would have mean-field and Curie–Weiss temperatures (S + 1)/S times as large as these classical ones.", "With a U the couplings and magnons may still be too strong. Classical spins order too low, which can hide that in the temperature.", "The remaining notes are on the crystal's structure and ground state.", "r²SCAN+U can choose the wrong magnetic order, or give one to a crystal that really has none."], "caution": "Some of these results are doubtful; see the notes after them.", "structure": {"cell": {"a": 6.159, "b": 10.666, "c": 7.107, "beta": 106.67}, "sites": [["Cs", "2a", 0, 0, 0], ["Cs", "4g", 0, 0.3302, 0], ["Ca", "4h", 0, 0.1665, 0.5], ["Pu", "2d", 0, 0.5, 0.5], ["O", "4i", 0.2546, 0, 0.6698], ["O", "8j", 0.2066, 0.3493, 0.6662]], "relaxed_in": "r²SCAN+U (U = 1 eV on Pu)", "starting_structure": "a calculated one from the Alexandria database"}, "values": {"neel_temperature_K": null}, "ground_state": {"method": "r²SCAN+U", "program": "dft", "energy_above_hull_meV_per_atom": 22, "magnetic_order": "antiferromagnetic", "kind_of_order_is_decided_in_this_method": false}, "notes_on_the_results": {"notes": ["Because of the f moments of Pu, none of the figures below is given as a value.", "They are fitted to E = −Σ J e·e over pairs of unit vectors, so a positive J favours parallel spins. There are 5 couplings, out to 8.7 Å, which take in those of longer bonds. They have as many terms as there are energies, so nothing tests the fit. The spins are Pu 3.0 μB, by the orders' net moments. Spin–orbit coupling is left out, and the functional describes the f moments of Pu badly, so what follows may be far from the truth.", "The chief couplings in meV, each with the first atom's number of such neighbours and how their spins lie: Pu–Pu −0.05 (6 at 6.16 Å, 67% opposed), −0.01 (2 at 7.11 Å, opposed), −0.05 (2 at 7.96 Å, opposed), +0.03 (4 at 8.71 Å, parallel).", "All of one atom's couplings add up to: Pu +0.33 meV. In such a sum each counts as positive where it favours this order. In the model, parallel spins lie 0.33 meV per spin above this order, with the structure held.", "Cooled in UppASD, the model ends in a spiral or canted state, 0.01 meV per spin below this order. That gain is 3.9% of the cooled state's energy. In that state the Pu–Pu pairs at 6.16 Å that are parallel in this order have a mean cosine of +0.12, and the Pu–Pu pairs at 6.16 Å that are opposed in this order have a mean cosine of −0.75.", "In a classical Monte Carlo (UppASD) the cooled state orders at 0.86 K, against 1.3 K in mean field. That state isn't the collinear order that was calculated. The Curie–Weiss temperature is −1.3 K for these classical spins.", "The remaining notes are on the crystal's structure and ground state.", "The ground state's moments on plutonium are the spins alone, without the orbital moments that spin–orbit coupling brings. The real moments on plutonium, and their order, may be quite different, or they may vanish.", "The magnetic order is undecided, since the lowest states are too close to rank with confidence.", "The gap depends on the order: in r²SCAN+U and on the same k-points, another state, with a net moment of 3.0 μB per formula unit, has a gap that is 0.09 eV narrower."]}, "run_times": {"this_property": ["r²SCAN+U single point, 10 runs (24 atoms, spin-polarised): from 24 s (32 k-points) to 47 s (24 k-points) on 16 vCPUs (Intel Xeon), summing to 6.0 min.", "UppASD, classical Heisenberg Monte Carlo temperature scan with the model's ground state (2 spins and 14 couplings per cell, supercells of some thousands of spins): 3.1 min on 16 vCPUs (AMD EPYC).", "Together these used 2.5 vCPU-hours."]}}